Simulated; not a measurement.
{"formula": "LiNi(CO3)(SO4)", "space_group": "P2_1", "property": "effective masses", "method": {"name": "r²SCAN+U without spin–orbit coupling or phonons, as the bare bands' conductivity masses, averaged over each edge's carriers at 300 K", "program": "The DFT code and BoltzTraP2 26.3.1"}, "notes": ["A carrier's mass is the harmonic mean over directions.", "The distance to the next band is the least at one k-point, among the states within 0.1 eV of the edge.", "The masses are averaged over magnetic domains.", "The moments are held in their order, which a real crystal may have lost at 300 K. Another order, even of nearly the same energy, can halve or double a heavy mass.", "Values are capped at 50 mₑ. A heavier mass is only rough, and the interpolation's noise can make it far too light.", "These masses can depend strongly on the U, and with the same U two codes differed by a quarter in one of our tests. Real carriers in such a crystal may hop as small polarons, which are left out.", "The remaining notes are on the crystal's structure and ground state.", "In our tests on oxides of divalent Mn or Ni, the gap in r²SCAN with a U was mostly too narrow, by up to 1.8 eV.", "r²SCAN+U can choose the wrong magnetic order, or give one to a crystal that really has none."], "caution": "Some of these results are doubtful; see the notes after them.", "values": {"electron_mass_mₑ": "over 50", "electron_masses_by_direction_mₑ": {"along a": 23, "normal to the ab plane": "over 50", "along b": "over 50"}, "electron_density_of_states_mass_mₑ": 24, "effective_density_of_conduction_states_at_300_K_per_cm3": 2.9e+21, "distance_to_the_next_conduction_band_of_its_spin_eV": 0.0, "hole_mass_mₑ": 4.2, "hole_masses_by_direction_mₑ": {"along b": 1.6, "along a": 14, "normal to the ab plane": "over 50"}, "hole_density_of_states_mass_mₑ": 7.6, "effective_density_of_valence_states_at_300_K_per_cm3": 5.3e+20, "distance_to_the_next_valence_band_of_its_spin_eV": 0.03}, "structure": {"cell": {"a": 4.931, "b": 6.433, "c": 8.358, "beta": 93.5}, "sites": [["Li", "2a", 0.2188, 0, 0.2763], ["Ni", "2a", 0.2159, 0.2608, 0.8433], ["C", "2a", 0.2835, 0.2567, 0.5641], ["S", "2a", 0.2727, 0.7654, 0.9168], ["O", "2a", 0.0479, 0.269, 0.625], ["O", "2a", 0.1517, 0.7783, 0.0751], ["O", "2a", 0.1697, 0.5812, 0.8275], ["O", "2a", 0.2082, 0.9474, 0.8184], ["O", "2a", 0.3178, 0.2228, 0.4223], ["O", "2a", 0.427, 0.2427, 0.05], ["O", "2a", 0.4775, 0.2772, 0.6754]], "relaxed_in": "r²SCAN+U (U = 2.4 eV on Ni)", "starting_structure": "a calculated one from the Alexandria database"}, "ground_state": {"method": "r²SCAN+U", "program": "dft", "energy_above_hull_meV_per_atom": 106, "magnetic_order": "antiferromagnetic"}, "notes_on_the_results": {"notes": ["Electrons: 23.1 mₑ along a, 500 normal to the ab plane and 810 along b, with a harmonic mean of 65. Their density-of-states mass, with all bands and valleys, is 23.6 mₑ. At the edge's own wavevector, the next band of its spin lies 0.02 eV higher. Among the states within 0.1 eV of the edge, that vertical distance falls to zero.", "Holes: 1.55 mₑ along b, 14.5 along a and 720 normal to the ab plane, with a harmonic mean of 4.18. Their density-of-states mass, with all bands and valleys, is 7.62 mₑ. At the edge's own wavevector, the next band of its spin lies 0.10 eV lower. Among the states within 0.1 eV of the edge, that vertical distance falls to about 0.03 eV.", "The gap of these bands, 0.96 eV, is well under HSE06's, 2.07, but HSE06 can overstate the gaps of such compounds, so either may be the nearer.", "The magnetic cell is twice as large as the crystal's primitive cell. That folds the bands, so the next band can be the same one, brought from another wavevector."], "on_the_method": {"known_error": "We have no test on magnets or on bands as narrow as its electrons' and holes', whose masses depend strongly on the functional and the U, and whose real carriers often hop as small polarons."}}, "run_times": {"this_property": ["r²SCAN+U single point with band energies, 8 runs (44 atoms, 72 k-points, spin-polarised): from 1.9 min (bands at 1 k-point) to 16 min (bands at 304 k-points) on 16 vCPUs (Intel Xeon), summing to 58 min.", "BoltzTraP2, band interpolation and Boltzmann transport (44 atoms, 18 bands, 593 irreducible k-points): 6 s on 4 vCPUs (AMD EPYC).", "Together these used 15 vCPU-hours."]}}